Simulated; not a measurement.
{"formula": "K2Zn3AcF12", "space_group": "R-3m", "property": "relaxed structure and formation energy", "method": {"name": "r²SCAN", "program": "dft", "known_error": "On oxides and halides in our tests, it missed measured formation enthalpies by 0.07 eV per atom and volumes by 1% on average."}, "notes": ["A learned potential took the relaxation's first steps, and DFT finished it. No distortion of lower symmetry was looked for, except any that an order of spins or orbitals brings, so the crystal may be unstable against one.", "The values with spin–orbit coupling rest on a further run, with no atom moved and the spins started along c. All the others leave it out.", "The hull is built from a list of measured and predicted phases of these elements, in the same method. Most of those were relaxed by a learned potential and then loosely by DFT, which in a few left the potential's cell as it was.", "The states at the Fermi level are averaged over about 0.1 eV.", "A label such as F1 counts that element's sites, in the structure's order.", "The formation energy is relative to bcc K, hcp Zn, fcc Ac and F₂ molecules.", "Our list of phases has no other structure of this formula, so none was compared.", "Actinium has no stable isotope, so this crystal is radioactive.", "Without a U, r²SCAN can turn an insulating oxide or halide with moments into a metal.", "r²SCAN can give a metal moments that are too large, or that the real one lacks, and can choose the wrong order."], "caution": "Some of these results are doubtful; see the notes after them.", "structure": {"cell": {"a": 7.541, "c": 16.328}, "sites": [["K", "6c", 0, 0, 0.3888], ["Zn", "9d", 0.5, 0, 0.5], ["Ac", "3a", 0, 0, 0], ["F", "18h", 0.1243, 0.8757, 0.1391], ["F", "18h", 0.1464, 0.8536, 0.7165]], "relaxed_in": "r²SCAN", "before_relaxation": {"source": "a calculated one from the Alexandria database", "space_group": "R-3m", "cell": {"a": 7.672, "c": 16.682}, "sites": [["K", "6c", 0, 0, 0.3854], ["Zn", "9d", 0.5, 0, 0.5], ["Ac", "3a", 0, 0, 0], ["F", "18h", 0.1241, 0.8759, 0.1395], ["F", "18h", 0.1494, 0.8506, 0.7157]]}}, "values": {"formation_energy_eV_per_atom": -2.983, "energy_above_hull_meV_per_atom": 54, "cohesive_energy_eV_per_atom": 4.1, "band_gap_eV": 0.0, "states_at_fermi_level_per_eV_per_atom": 0.43, "unenhanced_sommerfeld_coefficient_mJ_per_K2_per_mol_of_atoms": 1.02, "density_g_per_cm3": 4.52, "volume_Å3_per_atom": 14.89, "magnetic_order": "ferromagnetic", "kind_of_order_is_decided_in_this_method": false, "net_moment_μB_per_formula_unit": 1.0, "formation_energy_with_spin_orbit_eV_per_atom": -2.981, "band_gap_with_spin_orbit_eV": 0.0, "states_at_fermi_level_with_spin_orbit_per_eV_per_atom": 0.43, "dimensions_of_bonding": 3, "is_polar": false, "nearest_neighbours_Å": {"Zn–F": 1.93, "Ac–F": 2.57, "K–F": 2.57}, "neighbours": {"K": "6 F (3 at 2.57 and 3 at 3.05 Å) [3 more F at 3.55 Å]", "Zn": "6 F (2 at 1.93 and 4 at 2.01 Å) [ZnF₆ octahedron, angles 83 to 97°]", "Ac": "12 F (6 at 2.57 and 6 at 2.79 Å) [distorted AcF₁₂ icosahedron]", "F1": "2 Zn at 2.01 Å (139° apart), 1 Ac at 2.79 Å and 1 K at 3.05 Å", "F2": "1 Zn at 1.93 Å, 1 K at 2.57 Å and 1 Ac at 2.57 Å"}, "shortest_distances_of_other_pairs_Å": {"Zn–Ac": 3.48, "K–K": 3.63, "Zn–Zn": 3.77}, "lowest_mixture_of_other_formulas": [{"formula": "K3Zn5F15", "space_group": "P4/mbm", "share_of_atoms": 0.426, "formation_energy_eV_per_atom": -2.546, "structure_is_by_analogy": true}, {"formula": "K3Zn4F12", "space_group": "Im-3m", "share_of_atoms": 0.352, "formation_energy_eV_per_atom": -2.658, "structure_is_from": "Alexandria"}, {"formula": "AcF3", "space_group": "P6_3cm", "share_of_atoms": 0.222, "formation_energy_eV_per_atom": -4.577, "structure_is_by_analogy": true}], "energy_above_that_mixture_meV_per_atom": 54}, "notes_on_the_results": {"notes": ["Through its 6 F, Zn shares faces with 2 Ac, and corners with 4 Zn (Zn–F–Zn 139°). Through its 12 F, Ac shares faces with 6 Zn. That count leaves out K.", "The magnetic order is undecided, since a rougher run with opposed spins, which are slight within the atomic spheres, ended near or below parallel spins and wasn't followed up.", "Its Fermi level lies about 0.1 eV below a gap of about 5.8 eV, with 1 hole between them for every 18 atoms."]}, "run_times": {"relaxation_and_ground_state": ["The learned potential PET-MAD, first guess at the structure, which DFT may not use (18 atoms): 15 s on 4 vCPUs (AMD EPYC).", "r²SCAN single point, 5 runs (18 atoms): from 17 s (98 k-points, light settings) to 57 s (128 k-points, spin-polarised, light settings) on 4 vCPUs (Intel Xeon), summing to 3.5 min.", "r²SCAN single point, 7 runs: from 13 s (18 atoms, 98 k-points, spin-polarised, light settings) to 1.9 min (36 atoms, 64 k-points, spin-polarised, light settings) on 16 vCPUs, summing to 4.3 min.", "r²SCAN relaxation, 2 runs (18 atoms): 52 s (7×7×7 k-mesh, 5 steps) and 60 s (175 k-points, spin-polarised, 9 steps) on 16 vCPUs.", "r²SCAN single point with band energies, 2 runs (18 atoms, 7×7×7 k-mesh, spin-polarised): 25 s (bands at 88 k-points) and 40 s (bands at 13 k-points) on 16 vCPUs.", "r²SCAN single point with density of states (18 atoms, 80 k-points, 640-point k-mesh for the density of states, spin-polarised): 37 s on 16 vCPUs (Intel Xeon).", "r²SCAN+SOC single point with density of states (18 atoms, 80 k-points, 640-point k-mesh for the density of states): 6.5 min on 16 vCPUs (Intel Xeon).", "Together these used 4.1 vCPU-hours."]}}